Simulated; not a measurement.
{"formula": "La5CoIn2", "space_group": "Pbam", "property": "magnetic moments under pressure", "method": {"name": "r²SCAN, from cells of slightly less and more volume with the shape and atoms relaxed, at 0 K", "program": "dft", "known_error": "In our tests of r²SCAN on three strongly magnetic metals, the net moment's fall with pressure was within 12% of the measured one in two of them, but three times too small in YFe₂, and in 29 crystals whose d ln m/d ln V was 1 or more, another meta-GGA found no magnetic order in half, and typically differed by a factor of two in the rest."}, "notes": ["The remaining notes are on the crystal's structure and ground state.", "r²SCAN puts the magnetic metals Cr, Fe and Co too low in energy beside many of their compounds, so one that has been made can seem unstable, most of all where that element is among its competing phases."], "caution": "The crystal's structure or ground state is in some doubt; see the notes after the results.", "structure": {"cell": {"a": 8.236, "b": 12.392, "c": 4.96}, "sites": [["La", "2a", 0, 0, 0], ["La", "4g", 0.1199, 0.3116, 0], ["La", "4h", 0.1862, 0.5692, 0.5], ["Co", "2c", 0, 0.5, 0], ["In", "4h", 0.0836, 0.8324, 0.5]], "relaxed_in": "r²SCAN", "starting_structure": "a calculated one from the Alexandria database"}, "values": {"log_moment_slope_with_log_volume": 7.75, "hydrostatic_bulk_modulus_GPa": 38.9}, "ground_state": {"method": "r²SCAN", "program": "dft", "energy_above_hull_meV_per_atom": 45, "magnetic_order": "antiferromagnetic"}, "notes_on_the_results": {"notes": ["With 2% less and more volume (steps of 0.02 in ln V), and the shape and atoms relaxed, in the same magnetic order, the pressure changes by +0.81 and −0.75 GPa, which is a bulk modulus of 38.9 GPa. Each 1% of volume changes a by 0.66%, b by 0.14% and c by 0.20%.", "The integral of the spin density's size, which is 0.19 μB per atom, changes by −16.89% when squeezed and by +14.12% when stretched, so d ln m/d ln V is 7.75.", "The remaining notes are on the crystal's structure and ground state.", "DFT often gives a metal weak moments that the real one lacks, so this one's may not be real."]}, "run_times": {"this_property": ["r²SCAN relaxation in a fixed cell, 6 runs (32 atoms, 96 k-points, spin-polarised): from 2.7 min (3 steps) to 9.7 min (5 steps) on 16 vCPUs, summing to 37 min."]}}